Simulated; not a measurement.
{"formula": "YCu2Al", "space_group": "Fm-3m", "property": "optical response and colour of a metal", "method": {"name": "r²SCAN", "program": "dft", "known_error": "In our tests on 21 metals, its reflectance near 633 nm missed the measured one by 4 percentage points in the median, but by 19 to 28 in copper, TiN and AuAl₂, and in an earlier test by 38 in VN."}, "notes": ["The spectrum is that of independent particles, without local fields or spin–orbit coupling. The free electrons' damping isn't calculated, but taken as 0.1 eV. The transitions between bands are smeared by 0.1 eV, and their lifetimes, which would smooth peaks and dips, are left out.", "A reflectance is a flat surface's at normal incidence, and the colour is that of its mirror reflection in daylight. They and ε are means over polarisations. The film is free-standing and has that mean ε, and the sunlight is AM1.5G. The sphere is far smaller than the wavelength, and a value for a range is a mean over photon energy. The dip is the lowest clear local minimum from 390 to 750 nm, and its place is only rough.", "r²SCAN puts the filled d bands of Cu too high, so any transitions from them begin too low, in a true metal by some tenths of an eV.", "The lowest plasmon is taken as the first energy at which ε₁ rises through zero with an ε₂ under 2, or under 5 if that zero is sharp. The strongest peak of energy loss can lie far higher. Over 8 eV ε₁ often grazes zero, so the plasmon can be many eV wide, and another zero could have counted. Its energy hasn't been tested against measurement."], "values": {"unscreened_plasma_energy_of_free_electrons_eV": 4.98, "lowest_plasmon_eV": 13.9, "interband_onset_eV": null, "reflectance_percent": {"450 nm": 43, "550 nm": 45, "633 nm": 50, "650 nm": 51}, "permittivity_at_633_nm": {"ε1": -0.9, "ε2": 14}, "dip_in_reflectance": {"wavelength_nm": 560, "reflectance_percent": 44}, "interband_ε2": {"0.5 eV": 15, "0.75 eV": 29, "1 eV": 29, "1.25 eV": 23, "1.5 eV": 19, "2 eV": 14, "3 eV": 13, "5 eV": 8.8}, "plasmonic_quality_−ε1/ε2_at_633_nm": 0.06, "colour_CIELAB": {"L*": 74, "a*": 0, "b*": 2, "C*": 2}, "sunlight_absorbed_by_an_opaque_piece_percent": 44, "daylight_through_a_10_nm_film_percent": 31, "absorption_of_a_small_sphere_in_water_um2_per_um3": {"400 to 700 nm": 18, "700 to 1350 nm": 6.7}, "mean_interband_ε2_from_800_to_2500_nm": 24}, "structure": {"cell": {"a": 6.422}, "sites": [["Y", "4a", 0, 0, 0], ["Cu", "8c", 0.25, 0.25, 0.25], ["Al", "4b", 0.5, 0.5, 0.5]], "relaxed_in": "r²SCAN", "starting_structure": "a guess, made by putting other elements into a known structure and scaling its cell"}, "ground_state": {"method": "r²SCAN", "program": "dft", "energy_above_hull_meV_per_atom": 53, "magnetic_order": "none"}, "notes_on_the_results": {"notes": ["The mean ε₁ first rises through zero at 2.07 eV, but with an ε₂ of 13 that is too damped to count as a plasmon. The lowest zero that is sharp, or has little loss, is the plasmon at 13.90 eV.", "Up to 8 eV, the mean ε₂ of the transitions between bands has a local peak of 31 at 0.9 eV. It is already over 1 at 0.3 eV, the lowest energy that is looked at, so no onset is given. A clear window, in which it stays under 1 just above the plasmon, is looked for only where the plasmon lies under 5 eV.", "The absorption of a small sphere of it in water has no strong, clear peak between 0.5 and 5 eV, but rises to 58 μm² per μm³ by 5 eV. The sphere's plasmon needs ε₁ near −3.5 and a small ε₂.", "The remaining notes are on the crystal's structure and ground state.", "Another structure of this formula, one from Alexandria in space group P6_3/mmc, lies 36 meV per atom below the crystal."]}, "run_times": {"this_property": ["r²SCAN single point with independent-particle optics (4 atoms, 1,024 k-points, 53 bands, k·p interpolation between the k-points): 47 s on 4 vCPUs (Intel Xeon)."]}}